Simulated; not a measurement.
{"formula": "BAs", "space_group": "P6_3mc", "property": "shifts of the vibrations at Γ with pressure", "method": {"name": "harmonic modes at Γ, from force constants by perturbation theory in r²SCAN, in cells with 2% less and more volume, with the shape and atoms relaxed", "program": "The DFT code, with our own scripts for the modes and their slopes", "known_error": "In our tests on 14 insulators without moments, half of 62 measured slopes, all under 10 cm⁻¹ per GPa, were met within 0.4, and nine in ten within 1.1."}, "notes": ["A Grüneisen parameter is −d ln ν/d ln V, and a slope is that times the frequency over the bulk modulus, both at zero pressure and 0 K.", "In our tests, two codes' Grüneisen parameters differed by up to 0.15 for lines above 170 cm⁻¹, and mostly by up to 0.4 for those from 90 to 150, and none under 90 was compared. For a line near 90 cm⁻¹ that pressure softens fast, they were −5.9 and −4.4.", "Polar modes are taken at their transverse frequencies.", "The remaining notes are on the crystal's structure and ground state.", "The gap in r²SCAN is typically 20 to 30% too narrow, by our tests."], "caution": "The crystal's structure or ground state is in some doubt; see the notes after the results.", "values": {"highest_mode_slope_cm-1_per_GPa": 5.9, "highest_mode_gruneisen_parameter": 1.18, "least_gruneisen_parameter_of_modes_from_50_cm-1": -0.1, "modes": [{"frequency_cm-1": 139, "symmetry": "E2", "allowed_in": "Raman", "gruneisen_parameter": -0.1, "slope_cm-1_per_GPa": -0.1, "kinetic_energy_and_motion": "As 90%"}, {"frequency_cm-1": 315, "symmetry": "B1", "allowed_in": "neither Raman nor infrared", "gruneisen_parameter": 1.09, "slope_cm-1_per_GPa": 2.4, "kinetic_energy_and_motion": "As 100%"}, {"frequency_cm-1": 664, "symmetry": "E2", "allowed_in": "Raman", "gruneisen_parameter": 1.16, "slope_cm-1_per_GPa": 5.5, "kinetic_energy_and_motion": "B 90%; stretches B–As"}, {"frequency_cm-1": 690, "symmetry": "A1", "allowed_in": "Raman and infrared", "gruneisen_parameter": 1.04, "slope_cm-1_per_GPa": 5.1, "kinetic_energy_and_motion": "B 87%; stretches B–As"}, {"frequency_cm-1": 696, "symmetry": "E1", "allowed_in": "Raman and infrared", "gruneisen_parameter": 0.99, "slope_cm-1_per_GPa": 4.9, "kinetic_energy_and_motion": "B 87%; stretches B–As"}, {"frequency_cm-1": 707, "symmetry": "B1", "allowed_in": "neither Raman nor infrared", "gruneisen_parameter": 1.18, "slope_cm-1_per_GPa": 5.9, "kinetic_energy_and_motion": "B 100%; stretches B–As"}], "bulk_modulus_GPa": 141, "percent_change_of_axes_for_1_percent_of_volume": {"a": 0.34, "c": 0.33}}, "measured": ["Measured on BAs (cubic, F-43m): bulk modulus 148 GPa.", "Measured on BAs (zinc blende, F-43m): bulk modulus 148 GPa.", "Measured on BAs (cubic, F-43m): bulk modulus 142 GPa (single crystal)."], "structure": {"cell": {"a": 3.366, "c": 5.574}, "sites": [["B", "2b", "1/3", "2/3", 0], ["As", "2b", "1/3", "2/3", 0.3742]], "relaxed_in": "r²SCAN", "starting_structure": "a calculated one from the Alexandria database"}, "ground_state": {"method": "r²SCAN", "program": "dft", "energy_above_hull_meV_per_atom": 30, "magnetic_order": "none"}, "notes_on_the_results": {"notes": ["A separate calculation of its harmonic spectrum, by frozen waves, found no imaginary mode at its own wavevectors.", "The remaining notes are on the crystal's structure and ground state.", "Another structure of this formula, a measured one (COD 9008833) in space group F-43m, lies 12 meV per atom below the crystal."]}, "run_times": {"this_property": ["r²SCAN relaxation in a fixed cell, 5 runs (4 atoms, 847 k-points): from 8 s (1 step) to 11 s (3 steps) on 4 vCPUs (AMD EPYC), summing to 46 s.", "r²SCAN DFPT Γ-point phonons with their ground state, 3 runs (4 atoms, 320 k-points): 16 to 17 s each on 4 vCPUs (Intel Xeon), summing to 49 s.", "Together these used 6.3 vCPU-minutes."]}}